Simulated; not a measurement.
{"formula": "Ti4MoTe4", "space_group": "I4/m", "property": "magnetic moments under pressure", "method": {"name": "r²SCAN, from cells of slightly less and more volume with the shape and atoms relaxed, at 0 K", "program": "dft", "known_error": "In our tests of r²SCAN on three strongly magnetic metals, the net moment's fall with pressure was within 12% of the measured one in two of them, but three times too small in YFe₂, and in 29 crystals whose d ln m/d ln V was 1 or more, another meta-GGA found no magnetic order in half, and typically differed by a factor of two in the rest."}, "notes": ["The values leave out spin–orbit coupling."], "caution": "The crystal's structure or ground state is in some doubt; see the notes after the results.", "values": {"log_moment_slope_with_log_volume": 1.91, "hydrostatic_bulk_modulus_GPa": 42.9}, "structure": {"cell": {"a": 10.106, "c": 4.054}, "sites": [["Ti", "8h", 0.3311, 0.4018, 0], ["Mo", "2a", 0, 0, 0], ["Te", "8h", 0.0697, 0.2748, 0]], "relaxed_in": "r²SCAN", "starting_structure": "a calculated one, made by putting other elements into a structure from the Materials Project or the Crystallography Open Database and relaxing it with the learned potential PET-OMat"}, "ground_state": {"method": "r²SCAN", "program": "dft", "energy_above_hull_meV_per_atom": 0, "magnetic_order": "antiferromagnetic"}, "notes_on_the_results": {"notes": ["With 2% less and more volume (steps of 0.02 in ln V), and the shape and atoms relaxed, in the same magnetic order, the pressure changes by +0.88 and −0.84 GPa, which is a bulk modulus of 42.9 GPa. Each 1% of volume changes a by 0.29% and c by 0.42%.", "The integral of the spin density's size, which is 0.48 μB per atom, changes by −4.10% when squeezed and by +3.52% when stretched, so d ln m/d ln V is 1.91.", "The remaining notes are on the crystal's structure and ground state.", "Only some starts reach its moments, and DFT often gives such a metal moments that the real one lacks, so this one's may not be real."]}, "run_times": {"this_property": ["r²SCAN relaxation in a fixed cell, 11 runs (18 atoms, 245 k-points, spin-polarised): from 2.2 min (3 steps) to 5.2 min (4 steps) on 16 vCPUs (AMD EPYC), summing to 35 min."]}}